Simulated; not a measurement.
{"formula": "Sc2Ge5", "space_group": "Pmmn", "property": "optical response and colour of a metal", "method": {"name": "r²SCAN", "program": "dft", "known_error": "In our tests on 21 metals, its reflectance near 633 nm missed the measured one by 4 percentage points in the median, but by 19 to 28 in copper, TiN and AuAl₂, and in an earlier test by 38 in VN."}, "notes": ["The spectrum is that of independent particles, without local fields or spin–orbit coupling. The free electrons' damping isn't calculated, but taken as 0.1 eV. The transitions between bands are smeared by 0.1 eV, and their lifetimes, which would smooth peaks and dips, are left out.", "A reflectance is a flat surface's at normal incidence, and the colour is that of its mirror reflection in daylight. They and ε are means over polarisations. The film is free-standing and has that mean ε, and the sunlight is AM1.5G. The sphere is far smaller than the wavelength, and a value for a range is a mean over photon energy.", "The lowest plasmon is taken as the first energy at which ε₁ rises through zero with an ε₂ under 2, or under 5 if that zero is sharp. The strongest peak of energy loss can lie far higher. Over 8 eV ε₁ often grazes zero, so the plasmon can be many eV wide, and another zero could have counted. Its energy hasn't been tested against measurement."], "values": {"unscreened_plasma_energy_of_free_electrons_eV": 5.02, "least_unscreened_plasma_energy_over_polarisations_eV": 2.64, "polarisation_of_plasmon_and_onset": "along a", "lowest_plasmon_eV": 16.92, "interband_onset_eV": null, "reflectance_percent": {"450 nm": 56, "550 nm": 59, "633 nm": 65, "650 nm": 65}, "permittivity_at_633_nm": {"ε1": -8.0, "ε2": 23}, "interband_ε2": {"0.5 eV": 85, "0.75 eV": 61, "1 eV": 45, "1.25 eV": 34, "1.5 eV": 32, "2 eV": 22, "3 eV": 17, "5 eV": 9.3}, "plasmonic_quality_−ε1/ε2_at_633_nm": 0.35, "colour_CIELAB": {"L*": 82, "a*": 3, "b*": 4, "C*": 5}, "sunlight_absorbed_by_an_opaque_piece_percent": 34, "daylight_through_a_10_nm_film_percent": 21, "width_of_hyperbolic_range_eV": 0.0, "absorption_of_a_small_sphere_in_water_um2_per_um3": {"400 to 700 nm": 14, "700 to 1350 nm": 3.7}, "mean_interband_ε2_from_800_to_2500_nm": 49}, "structure": {"origin_choice": 2, "cell": {"a": 3.815, "b": 3.881, "c": 17.408}, "sites": [["Sc", "2a", 0.25, 0.25, 0.1268], ["Sc", "2b", 0.25, 0.75, 0.6928], ["Ge", "2a", 0.25, 0.25, 0.4288], ["Ge", "2a", 0.25, 0.25, 0.5718], ["Ge", "2a", 0.25, 0.25, 0.8345], ["Ge", "2b", 0.25, 0.75, 0.003], ["Ge", "2b", 0.25, 0.75, 0.2616]], "relaxed_in": "r²SCAN", "starting_structure": "a guess, made by putting other elements into a structure that a learned potential had relaxed, and scaling its cell"}, "ground_state": {"method": "r²SCAN", "program": "dft", "energy_above_hull_meV_per_atom": 45, "magnetic_order": "none"}, "notes_on_the_results": {"notes": ["The free electrons' plasma energy is 5.02 eV (6.2 along a, 5.5 along b and 2.6 along c). The plasmon is given for light polarised along a, where the crystal conducts best. With the transitions between bands, the lowest plasmon lies at 16.92 eV, where that polarisation's ε₁ rises through zero and ε₂, with the free electrons' part, is 0.13.", "For light polarised along a, the ε₂ of the transitions between bands is already over 1 at 0.3 eV, the lowest energy that is looked at, so no onset is given. A clear window, in which it stays under 1 just above the plasmon, is looked for only where the plasmon lies under 5 eV.", "At 633 nm, by axis, ε is −12 + 21i along a, −14 + 20i along b and 1.5 + 28i along c. Depending on the polarisation, it reflects 67% along a, 69% along b and 58% along c, a contrast of 11 points.", "The absorption of a small sphere of it in water has no strong, clear peak between 0.5 and 5 eV, but rises to 54 μm² per μm³ by 5 eV. The sphere's plasmon needs ε₁ near −3.5 and a small ε₂.", "From 0.92 eV to 2.89 eV, ε₁ is negative for one polarisation and positive for another. But to count as hyperbolic it has to be larger in size than ε₂ in both, and no such range is 0.05 eV wide. Within that stretch it comes nearest at 1.24 eV, where ε is −22 + 36i along a, −25 + 35i along b and 9.3 + 35i along c."]}, "run_times": {"this_property": ["r²SCAN single point with independent-particle optics (14 atoms, 252 k-points, 96 empty bands): 45 min on 4 vCPUs (AMD EPYC)."]}}